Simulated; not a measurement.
{"formula": "CrPd3Pt4", "space_group": "I4/mmm", "property": "magnetic moments under pressure", "method": {"name": "r²SCAN, from cells of slightly less and more volume with the shape and atoms relaxed, at 0 K", "program": "dft", "known_error": "In our tests of r²SCAN on three strongly magnetic metals, the net moment's fall with pressure was within 12% of the measured one in two of them, but three times too small in YFe₂, and in 29 crystals whose d ln m/d ln V was 1 or more, another meta-GGA found no magnetic order in half, and typically differed by a factor of two in the rest."}, "notes": ["The values leave out spin–orbit coupling.", "The remaining notes are on the crystal's structure and ground state.", "r²SCAN puts the magnetic metals Cr, Fe and Co too low in energy beside many of their compounds, so one that has been made can seem unstable, most of all where that element is among its competing phases.", "r²SCAN can give a metal moments that are too large, or that the real one lacks, and can choose the wrong order."], "structure": {"cell": {"a": 3.896, "c": 15.699}, "sites": [["Cr", "2a", 0, 0, 0], ["Pd", "2b", 0, 0, 0.5], ["Pd", "4e", 0, 0, 0.2515], ["Pt", "8g", 0, 0.5, 0.1213]], "relaxed_in": "r²SCAN", "starting_structure": "a calculated one from the Alexandria database"}, "values": {"log_moment_slope_with_log_volume": 0.95, "hydrostatic_bulk_modulus_GPa": 220}, "ground_state": {"method": "r²SCAN", "program": "dft", "energy_above_hull_meV_per_atom": 7, "magnetic_order": "ferromagnetic"}, "notes_on_the_results": {"notes": ["With 2% less and more volume (steps of 0.02 in ln V), and the shape and atoms relaxed, in the same magnetic order, the pressure changes by +4.64 and −4.15 GPa, which is a bulk modulus of 220 GPa. Each 1% of volume changes a by 0.31% and c by 0.38%.", "The integral of the spin density's size, which is 0.55 μB per atom, changes by −1.90% when squeezed and by +1.89% when stretched, so d ln m/d ln V is 0.95. The net moment changes by −0.077 and +0.079 μB per formula unit."]}, "run_times": {"this_property": ["r²SCAN relaxation in a fixed cell, 7 runs (8 atoms, 800 k-points, spin-polarised): from 12 s (1 step) to 26 s (3 steps) on 16 vCPUs (AMD EPYC), summing to 2.1 min."]}}